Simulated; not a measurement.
{"kind": "a ferroelectric domain wall's energy and its barrier to moving", "material": "PbTiO₃", "phase": "the tetragonal perovskite (P4mm), whose non-polar parent is cubic", "condition": "a bulk crystal with a and b held at SrTiO₃'s measured lattice constant (doi:10.1007/s002690000103) and c relaxed, as in an epitaxial film", "wall": "180° wall on (100)", "method": "Plane-wave PAW DFT at 0 K, with no applied field and no zero-point energy, in our DFT code, whose builds are named with the runs below. The main method is r²SCAN+rVV10, on whose forces the structures were relaxed. The periodic cell has 45 sites and two walls, and is 35 Å long. Its first two vectors are the single domain's, and its third was free, under that domain's own stress, so that the energies are enthalpies. The two domains were joined at a plane and relaxed, from 2 starts. The learned potential PET-MAD then relaxed 15 shaken or shifted copies of one wall, and DFT tried 1 of the other forms that it found. The step is a climbing elastic band of 5 images, on which one wall moves by 3.91 Å to its next like place, everywhere at once. PET-MAD relaxed 6 starting paths, and DFT 1 of them, with steps that the potential proposed. All that was done again in r²SCAN and PBEsol, each from its own relaxed crystal. The values in LDA and HSE06 are single points on the main method's structures, which tend to agree better than separate relaxations would. In one test such points' barriers in the LDA and HSE06 changed by 15 mJ/m² with the cell's length, or about a fifth of a typical 180° wall's. Our DFT code's energies are on a 6×6×1 k-mesh through Γ, where the relaxations had it shifted, at a cutoff of 540 eV (510 in HSE06). Its search for lower electronic states was on for each of those points, which were closed shells, without spin. A real wall moves far more easily, by small nuclei and with the help of heat.", "numerical_checks": "In a few early wurtzites and PbTiO₃, VASP's wall energies and barriers on the same structures lay within 3% of these. In 19 walls a search three times as wide changed no energy by over 0.1%, and lowered no barrier by over 3.4 mJ/m² (7%). In short cells of 17 wurtzites and PbTiO₃ the RPA's wall energies lay 3 to 14% over r²SCAN's, and its barriers within 9%. In AgI, CuI and CuBr its energies were 25 to 290% higher, and its barriers up to 41%. In nine fluorites its energies lay within 3%, but for the Pbca wall's, which were about 10 mJ/m² (35 to 71%) lower, and its barriers were up to 54% higher. In longer cells GaN's values moved by under 1%, and the energy and barrier of PbTiO₃'s 90° wall by 1.5 and 11%.", "series": ["Domain walls in PbTiO₃, a bulk crystal with a and b held at SrTiO₃'s measured lattice constant (doi:10.1007/s002690000103) and c relaxed, as in an epitaxial film, changing the wall"], "lab_check": "No measured barrier or binding energy was found, nor any directly measured wall energy, so those are unchecked. The check on walls' widths was missed. In the main method PbTiO₃'s 90° wall has a width 2ξ of 3.5 Å, against 10 to 15 Å imaged at room temperature (65 to 77% less), and its energy of 70 mJ/m² is 40% above an estimate from those images (both as quoted in arXiv:cond-mat/0109257). Its 180° wall on SrTiO₃'s lattice goes from −90% to +90% in 1.4 cells, against 2 to 3 (arXiv:2209.01912). BaTiO₃'s 90° wall couldn't be compared, since its unstrained tetragonal phase is unstable at 0 K. PbTiO₃'s c/a is 1.086 in the main method and 1.167 in plain r²SCAN, against 1.064 at room temperature (2 and 10% more; doi:10.1107/S2052520616005114). Fe paired with an oxygen vacancy pins walls more than Nb does, as the hardening of PZT suggests (PMC5458888).", "wall_energy_mJ_per_m2": {"r²SCAN+rVV10": 177.4, "r²SCAN": 244.2, "PBEsol": 158.7, "LDA": 185.2, "HSE06": 201.2}, "barrier_to_one_step_mJ_per_m2": {"r²SCAN+rVV10": 83.3, "r²SCAN": 203.1, "PBEsol": 79.1, "LDA": 94.9, "HSE06": 104.1}, "agreement": "The methods agree on the sign of the wall's energy, and span 35% of the largest value. The methods agree on the sign of the barrier, and span 61% of the largest value.", "frame": "The wall lies in the xy plane, with the domain A above it and B below, and a step moves it upwards, so that B grows. From the non-polar parent, A's cations are shifted against its anions towards +x, and B's towards −x, and at a 90° wall both towards +z as well. A row is a line of atoms along x.", "in_r²SCAN+rVV10": {"single_domain": {"lattice_Å": {"a": 3.905, "c": 4.133}, "tensile_stress_GPa": {"a": 1.4, "c": 0.0}, "change_of_polarisation_as_the_wall_passes_by_Berry_phases_µC_per_cm2": 180.6}, "expansion_across_the_wall_pm": -1, "offset_of_A's_Ti_lattice_from_B's_along_x_and_y_pm": [34, -1], "width_2ξ_of_a_tanh_profile_Å": 3.7, "largest_polar_shift_along_y_in_the_wall_Å": 0.25, "rows_across_the_wall": {"columns": "element, height above the wall (Å), shift along x (Å) from the middle of its 12 or 6 oxygens", "rows": ["Pb -7.8 -0.479", "Ti -5.9 -0.314", "Pb -3.9 -0.468", "Ti -2.0 -0.248", "Pb 0.0 -0.003", "Ti 1.9 0.247", "Pb 3.9 0.467", "Ti 5.8 0.314", "Pb 7.8 0.478"]}, "bonds_and_charges": {"about": "An ion's neighbours are the counter-ions within 1.27 times the mean of its three shortest bonds.", "in_a_domain": {"Ti": {"ions_by_number_of_neighbours": {"6": 1}, "shortest_mean_longest_bond_Å": [1.769, 2.008, 2.364], "least_and_most_Bader_charge": [2.3, 2.3]}, "O": {"least_and_most_Bader_charge": [-1.27, -1.2]}, "Pb": {"ions_by_number_of_neighbours": {"8": 1}, "shortest_mean_longest_bond_Å": [2.51, 2.656, 2.802], "least_and_most_Bader_charge": [1.43, 1.43]}}, "within_2.9_Å_of_the_wall": {"Ti": {"ions_by_number_of_neighbours": {"6": 2}, "shortest_mean_longest_bond_Å": [1.813, 2.003, 2.324], "least_and_most_Bader_charge": [2.31, 2.31]}, "O": {"least_and_most_Bader_charge": [-1.26, -1.22]}, "Pb": {"ions_by_number_of_neighbours": {"12": 1}, "shortest_mean_longest_bond_Å": [2.581, 2.819, 3.048], "least_and_most_Bader_charge": [1.44, 1.44]}}, "the_same_at_the_top_of_the_step": {"Pb": {"ions_by_number_of_neighbours": {"12": 2}, "shortest_mean_longest_bond_Å": [2.475, 2.826, 3.211], "least_and_most_Bader_charge": [1.43, 1.43]}, "O": {"least_and_most_Bader_charge": [-1.28, -1.23]}, "Ti": {"ions_by_number_of_neighbours": {"6": 1}, "shortest_mean_longest_bond_Å": [1.82, 1.993, 2.085], "least_and_most_Bader_charge": [2.33, 2.33]}}}, "step": {"wall's_area_in_the_cell_Å2": 16.1, "images'_energies_meV": [0, 4, 30, 84, 29, 4, 0], "share_of_the_step's_dipole_by_formal_charges": [0.0, 0.12, 0.29, 0.51, 0.74, 0.9, 1.0], "furthest_move": "Pb, by 0.37 Å"}}, "in_r²SCAN": {"lattice_Å": {"a": 3.905, "c": 4.269}, "tensile_stress_GPa": {"a": 2.1, "c": 0.0}, "change_of_polarisation_as_the_wall_passes_by_Berry_phases_µC_per_cm2": 207.1, "width_2ξ_Å": 2.4}, "in_PBEsol": {"lattice_Å": {"a": 3.905, "c": 4.125}, "tensile_stress_GPa": {"a": 1.6, "c": 0.0}, "change_of_polarisation_as_the_wall_passes_by_Berry_phases_µC_per_cm2": 179.2, "width_2ξ_Å": 3.6}, "band_edges": {"about": "On the k-mesh, with the potentials lined up in the middles of the domains.", "r²SCAN+rVV10": {"gap_of_a_single_domain_eV": 2.028, "gap_of_the_cell_with_walls_eV": 2.105, "shifts_of_its_valence_and_conduction_edges_eV": [-0.04, 0.03]}, "HSE06": {"gap_of_a_single_domain_eV": 2.905, "gap_of_the_cell_with_walls_eV": 2.97, "shifts_of_its_valence_and_conduction_edges_eV": [-0.05, 0.02]}}, "structure_in_r²SCAN+rVV10": {"about": "The atoms within 5.5 Å of the plane where the domains were joined, in Å.", "cell": [[4.133, 0.0, 0.0], [0.0, 3.905, 0.0], [0.0, 0.0, 35.134]], "atoms": ["Pb -0.365 0.031 -3.901", "O 2.187 1.926 -3.902", "Ti 1.887 2.008 -1.941", "O 0.076 1.920 -1.917", "O 2.149 -0.026 -1.961", "Pb -0.032 0.199 0.003", "O 2.038 1.867 0.003", "Ti 2.187 2.009 1.947", "O -0.135 1.920 1.923", "O 1.926 -0.026 1.967", "Pb 0.305 0.030 3.907", "O 1.887 1.926 3.907"]}, "run_times": ["r²SCAN+rVV10 relaxation of the unit cell in our DFT code, with starts or steps proposed by the learned potential PET-MAD, and its Berry phases, 2 runs (5 atoms): 31 to 37 s each on 8 vCPUs (AMD EPYC).", "r²SCAN+rVV10 relaxations and elastic bands of a clean wall in our DFT code, with starts or steps proposed by the learned potential PET-MAD (45 atoms): 1,074 s on 8 vCPUs (AMD EPYC).", "r²SCAN+rVV10 single points in our DFT code, with a search for lower electronic states (45 atoms): 263 s on 8 vCPUs (AMD EPYC).", "LDA single points in our DFT code, with a search for lower electronic states (45 atoms): 65 s on 8 vCPUs (AMD EPYC).", "HSE06 single points in our DFT code, with a search for lower electronic states (45 atoms): 41 s on one H200.", "r²SCAN relaxation of the unit cell in our DFT code, with starts or steps proposed by the learned potential PET-MAD, and its Berry phases, 2 runs (5 atoms): 32 to 49 s each on 8 vCPUs (AMD EPYC).", "r²SCAN relaxations and elastic bands of a clean wall in our DFT code, with starts or steps proposed by the learned potential PET-MAD (45 atoms): 2,278 s on 8 vCPUs (AMD EPYC).", "r²SCAN single points in our DFT code, with a search for lower electronic states (45 atoms): 260 s on 8 vCPUs (AMD EPYC).", "PBEsol relaxation of the unit cell in our DFT code, with starts or steps proposed by the learned potential PET-MAD, and its Berry phases, 2 runs (5 atoms): 29 to 38 s each on 8 vCPUs (AMD EPYC).", "PBEsol relaxations and elastic bands of a clean wall in our DFT code, with starts or steps proposed by the learned potential PET-MAD (45 atoms): 867 s on 8 vCPUs (AMD EPYC).", "PBEsol single points in our DFT code, with a search for lower electronic states (45 atoms): 64 s on 8 vCPUs (AMD EPYC)."]}